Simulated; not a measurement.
{"fragment": "SiHF2", "formula": "SiHF2", "face": "IrSi(011)", "about": "Part of a network of reactions for the thermal atomic layer deposition of IrSi on itself. The slab was cut from the crystal at rev-vdW-DF2's lattice (a = 5.556, b = 3.295, c = 6.265 Å), and is 7.4 Å thick, with its lowest 50% of atoms held and Si outermost. In rev-vdW-DF2 it had the lowest surface energy, by only 1 to 3%, of 38 endings of 9 low-index faces that aren't polar, each in its smallest cell, at chemical potentials midway between those of the film's equilibria with its two neighbouring solids. In rev-vdW-DF2's tests of this slab with Cl, CO and an adatom, a finer k-mesh than the energies' moved an energy of adsorption by up to 0.03 eV (1.6%), and more held layers by 0.07 eV (4.1%), where the percentages are of those energies' mean size.", "method": "Plane-wave PAW DFT. rev-vdW-DF2 made the structures and vibrations, from starts that learned potentials proposed, and r²SCAN+rVV10, optB88-vdW and RPBE are single points on those structures. optB88-vdW is close kin to rev-vdW-DF2, so their agreement shows little, and RPBE has no dispersion, so it binds large fragments too weakly. A star marks what is adsorbed. Each fragment is alone in its cell on a clean face, where a film that grows is crowded and rough. Energies are electronic, with no zero-point energy unless they say so. The slab is Ir48Si48, with its lowest 48 atoms held, in a cell of 1.57 nm² by 22.5 Å, with a dipole correction. Its k-mesh is 2×2 shifted for structures and 2×2 shifted for energies, which are extrapolated from a Gaussian smearing of 0.2 eV. Each energy had a search for lower electronic states. rev-vdW-DF2's also tested for a magnet, and the other methods have spin only where it found one. Free molecules and solids were relaxed in rev-vdW-DF2 too, in cells and meshes of their own, and each method has one cutoff for them and the slab. Atoms count as bonded within 1.22 times the sum of their covalent radii plus 0.1 Å, and hollows of different stacking aren't told apart. Wavenumbers are with the slab held still, so by the reduced mass the stretch of a bond to one of its atoms is too low, by up to about half where that atom is much the lighter.", "search": "The learned potential PET-MAD relaxed 112 starts, which were made by docking it at random sites. It then tried 64 changes to the lowest. Another learned potential relaxed 144 more starts. DFT relaxed 5 of the proposed structures.", "known_errors": ["Against 9 binding energies of H, O and small molecules on Ru, Rh and Ir, derived from measurements, the mean absolute error was 0.33 eV (29% of the mean size) in rev-vdW-DF2, 0.49 (43%) in r²SCAN+rVV10, 0.33 (29%) in optB88-vdW and 0.29 (25%) in RPBE. In rev-vdW-DF2, all of them were too strong. RPBE's error is mostly that of NH₃ and two alkanes, which it binds too weakly or not at all. In rev-vdW-DF2, 7 differences between them of over 0.2 eV (0.61 on average) were 25% off, and 100% had the right sign. So rev-vdW-DF2 missed our pass mark (0.2 eV and 25%, with differences under 50% off and 85% right in sign). Trends between faces are barely tested. No measured case had a halogen, a precursor or a large ligand, or was on Mo or a compound.", "A random 75 early fragments were searched again, about three times as hard and from another seed. In rev-vdW-DF2 that found a state over 0.1 eV lower (3% of a mean formation energy) in 6 of them, by at most 0.8 eV. The larger ones among them had had about 50 to 65 starts on PET-MAD, where later ones have 112."], "first_starts_that_became_something_else_on_PET-MAD": {"SiF2* + H*": 12, "SiHF* + F*": 9}, "formation_energy_eV": {"reaction": "2 HF(g) + SiH4(g) → SiHF2* + 2.5 H2(g)", "rev-vdW-DF2": -3.99, "r²SCAN+rVV10": -4.42, "optB88-vdW": -3.97, "RPBE": -3.19, "range": "1.23 eV, 32% of their mean size (0.45 eV without RPBE)", "signs": "agree"}, "in_rev-vdW-DF2": {"bonded": "Si to 2 Ir; H to 1 Ir", "bonds_to_the_slab_Å": {"Si2–Ir(s)": [2.31, 2.39], "H3–Ir(s)": [1.69]}, "own_bonds_Å": {"F1–Si2": 1.6, "Si2–H3": 1.87, "Si2–F4": 1.61}, "bader_charge_e": 0.5, "bader_charges_e": {"F1": -0.86, "Si2": 2.46, "H3": -0.23, "F4": -0.86}, "work_function_eV": {"clean": 4.95, "with_it": 5.13}, "d_band_centre_of_the_bonded_atoms_when_clean_eV": -2.11, "largest_move_of_a_slab_atom_Å": 0.4, "wavenumbers_cm-1": "50 112 125 200 213 326 371 463 674 816 859 1757", "poses_and_their_eV_above_it_on_the_structures_mesh": [["Si to 2 Ir; H to 1 Ir", 0.0], ["Si to 1 Ir", 0.31], ["Si to 1 Ir and 1 Si; F to 1 Si", 0.32], ["Si to 1 Ir and 1 Si; F to 1 Si", 0.37], ["Si to 1 Ir and 1 Si; H to 1 Si", 0.4]], "structure_Å": "F1 0.00 0.00 2.42; Si2 -0.82 -0.97 1.44; H3 0.22 -2.52 1.43; F4 -1.88 -1.66 2.44; Ir(s) -1.59 -0.23 -0.61; Ir(s) 0.47 -2.13 -0.20"}, "run_times": ["a search for a fragment's poses with the learned potential PET-MAD (100 atoms): 398 s on 16 vCPUs (AMD EPYC).", "relaxations with a learned potential, and not DFT (100 atoms): 22 s on one shared H100.", "rev-vdW-DF2 relaxation of a slab, 6 runs (96 to 100 atoms): 55 to 144 s each on 16 vCPUs (AMD EPYC).", "rev-vdW-DF2 single point on a slab, with a search for lower electronic states, 3 runs (96 to 100 atoms): 24 to 241 s each on 16 vCPUs (AMD EPYC).", "r²SCAN+rVV10 single point on a slab, with a search for lower electronic states, 2 runs (96 to 100 atoms): 114 to 126 s each on 16 vCPUs (AMD EPYC).", "optB88-vdW single point on a slab, with a search for lower electronic states, 2 runs (96 to 100 atoms): 24 to 39 s each on 16 vCPUs (AMD EPYC).", "RPBE single point on a slab, with a search for lower electronic states, 2 runs (96 to 100 atoms): 22 to 112 s each on 16 vCPUs (AMD EPYC, Intel Xeon).", "rev-vdW-DF2 force constants of an adsorbate by finite differences in the DFT code (100 atoms): 1,193 s on 16 vCPUs (Intel Xeon)."]}